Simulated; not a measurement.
{"formula": "Mg2CdSe3", "space_group": "Cc", "property": "point defect", "of": {"defect": "interstitial H"}, "method": {"name": "r²SCAN+rVV10 supercell at one k-point, searched from several starting structures in PBEsol, corrected for its size, and set against HSE06's band edges", "program": "VASP 6.6.1, with our DFT code for the band edges and the permittivity, and pydefect 0.10.1 for the correction", "known_error": "Hydrogen's levels were 0.07 eV from measured ones on average in eight semiconductors; formation energies were 0.5 eV off for Schottky and Frenkel pairs, nearly all in halides, and a like calculation of neutral oxygen vacancies was 0.8 eV off."}, "notes": ["Charges from +1 to −1 were calculated, in a supercell of 48 atoms whose images lie 11.2 Å apart. There, at one mean-value k-point, away from Γ, VASP relaxed eleven defect structures with PBEsol, and then, with r²SCAN+rVV10, the best at each charge that the defect held. A relaxation stops, often at its first step in the second functional, once it is predicted to gain under 4 meV more in the first or 8 meV in the second, and that gain is counted. One that runs out of steps may have up to 50 meV left. The size correction (after Kumagai and Oba) uses a static permittivity of 7.5.", "H₂ is taken as no richer than at 1000 K and 1 bar, and all else is at 0 K.", "Only its likeliest places were calculated, so a lower one may have been missed. Only the nearest neighbours are listed, so longer bonds may be left out. HSE06 often makes so wide a gap too narrow, by a few tenths of an eV or, in the widest, by over 2 eV, so levels may lie further from one edge or both than is given, and one just inside the true gap may be missed. The edges' error also passes into the formation energies of charged states, and of those with a shallow or localised carrier.", "The remaining notes are on the crystal's structure and ground state.", "The gap in r²SCAN+rVV10 is typically 20 to 30% too narrow, by our tests."], "structure": {"cell": {"a": 7.327, "b": 12.691, "c": 7.33, "beta": 109.48}, "sites": [["Mg", "4a", 0, 0.0828, 0], ["Mg", "4a", 0.0017, 0.2488, 0.5], ["Cd", "4a", 0.0019, 0.415, 0.001], ["Se", "4a", 0.3707, 0.0874, 0.1184], ["Se", "4a", 0.373, 0.2552, 0.6287], ["Se", "4a", 0.385, 0.4168, 0.129]], "relaxed_in": "r²SCAN+rVV10", "starting_structure": "a calculated one from the Alexandria database"}, "values": {"host_band_gap_eV": 2.88, "stable_charges": [1, -1], "transition_levels": [{"charges": "+1/-1", "above_valence_band_eV": 1.81, "below_conduction_band_eV": 1.07}], "formation_energy_with_fermi_level_at_valence_band_top_eV": {"+1": 0.3, "0": 2.71, "-1": 3.92}, "formation_energy_with_fermi_level_in_mid_gap_eV": 1.74, "growth_for_these_energies": {"favours_the_defect": "most", "chemical_potentials_from_elements_at_0_K_eV": {"H": -0.71}, "in_equilibrium_with": ["H₂ gas at 1000 K and 1 bar"]}}, "ground_state": {"method": "r²SCAN+rVV10", "program": "our DFT code", "energy_above_hull_meV_per_atom": 17, "magnetic_order": "none"}, "notes_on_the_results": {"notes": ["Aligned by the mean electrostatic potential, HSE06's valence-band top lies 0.31 eV below r²SCAN+rVV10's, and its conduction-band bottom 0.13 eV above r²SCAN+rVV10's, whose gap is 2.44 eV with the supercell's settings. Unless it is said below, a deep level stays put while those edges move, so its depth changes by that edge's shift.", "The level (+1/−1) takes more than one electron at once (negative U), and there the charge 0 lies 0.60 eV higher.", "At a charge of +1, it has 1 Se at 1.49 Å. At a charge of −1, it has 3 Mg at 2.03 to 2.06 Å."]}, "run_times": {"this_property": ["Our DFT code, r²SCAN single point, 2 runs (12 atoms): 19 s (36 k-points) and 56 s (5×5×5 k-mesh) on 4 vCPUs (Intel Xeon).", "Our DFT code, r²SCAN single point with band energies, 2 runs (12 atoms, 36 k-points): 28 s (bands at 13 k-points) and 73 s (bands at 78 k-points) on 4 vCPUs (Intel Xeon).", "Our DFT code, HSE06 single point with band energies (12 atoms, 36 k-points, bands at 1 k-point): 2.1 min on 16 vCPUs (AMD EPYC).", "Our DFT code, r²SCAN single point with band energies (12 atoms, 4×4×4 k-mesh, bands at 4 k-points): 20 s on 4 vCPUs (AMD EPYC).", "Our DFT code, r²SCAN DFPT Γ-point phonons, permittivity and Born charges with their ground state (12 atoms, 60 k-points, further k-points of its own for the field's response): 1.8 min on 16 vCPUs (AMD EPYC).", "pydefect, finite-size charge corrections, 14 runs: 2 to 3 s each on 4 vCPUs (AMD EPYC), summing to 32 s.", "Its runs, timed or not, include those on the perfect crystal, and any on an element, but not those behind its hull of competing phases."]}}